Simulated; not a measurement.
{"formula": "TmPO4", "space_group": "I4_1/amd", "property": "relaxed structure and ground state", "method": {"name": "vdW-DF-cx", "program": "VASP 6.6.1", "in_general": "The crystal is relaxed with density functional theory in VASP, a plane-wave PAW code, using vdW-DF-cx, a nonlocal van der Waals functional, with spin. DFT starts from a learned potential's guess (PET-MAD or PET-OMat) where that lies near the starting structure, and from the starting structure too where the guess goes far. A few collinear magnetic orders are tried wherever a moment survives, and the relaxation keeps the starting symmetry unless such an order lowers it. All this is at 0 K, for perfectly ordered crystals, without zero-point energy, spin–orbit coupling or a Hubbard U. VASP gives the energies, forces and stresses, and our own optimiser moves the atoms and the cell, with the stress corrected for the finite cutoff.", "caveats": ["Holding 4f in the core can leave false steps in formation energy against La and Lu, which keep it in the valence. We haven't measured them in vdW-DF-cx. A frozen 4f shell overstates the lanthanides' contraction. In our r²SCAN tests against measured cells, insulators' volumes were typically 2% too large with Pr or Nd and 1 to 2% too small with Dy to Tm, against 0.5% too large with Y, La or Lu.", "Our PAW files hold the 4f electrons of Tm in the core, as those of a trivalent ion, so its 4f moments and levels are left out unless a method treats that shell by name."]}, "notes": ["Tm is calculated as trivalent, with its 4f electrons held in the core, so their moment and levels are left out.", "Holding 4f in the core can leave false steps in formation energy against La and Lu, which keep it in the valence. We haven't measured them in vdW-DF-cx. A frozen 4f shell overstates the lanthanides' contraction. In our r²SCAN tests against measured cells, insulators' volumes were typically 2% too large with Pr or Nd and 1 to 2% too small with Dy to Tm, against 0.5% too large with Y, La or Lu."], "values": {"volume_Å3_per_atom": 11.51, "density_g_per_cm3": 6.34, "formation_energy_eV_per_atom": -3.168, "band_gap_eV": 6.15, "least_direct_gap_eV": 6.15, "magnetic_order_without_4f_moments": "none"}, "structure": {"origin_choice": 2, "cell": {"a": 6.808, "c": 5.96}, "sites": [["Tm", "4a", 0, 0.75, 0.125], ["P", "4b", 0, 0.25, 0.375], ["O", "16h", 0, 0.0727, 0.2119]], "relaxed_in": "vdW-DF-cx", "starting_structure": "a measured one from the Crystallography Open Database", "before_relaxation": {"space_group": "I4_1/amd", "origin_choice": 2, "cell": {"a": 6.829, "c": 5.98}, "sites": [["Tm", "4a", 0, 0.75, 0.125], ["P", "4b", 0, 0.25, 0.375], ["O", "16h", 0, 0.072, 0.213]]}}, "measured": ["Measured at an unlisted temperature: a = 6.829 Å and c = 5.980 Å (Ni et al., American Mineralogist 80, 21, 1995; COD 9001659). The relaxed volume is 0.9% smaller. In the measured cell, the relaxed fractional coordinates put every atom within 0.01 Å of its measured place."], "notes_on_the_results": {"notes": ["Relaxed TmPO₄: space group I4_1/amd, 12 atoms in the primitive cell, 11.51 Å³ per atom, 6.34 g/cm³", "Neighbours: Tm has 8 O (4 at 2.26 and 4 at 2.34 Å) [distorted TmO₈ triangular dodecahedron]. P has 4 O at 1.55 Å. O has 1 P at 1.55 Å and 2 Tm at 2.26 and 2.34 Å. The shortest Tm–Tm distance is 3.72 Å.", "Formation energy: −3.168 eV per atom, from hcp Tm (space group P6_3/mmc), black P (space group Cmce; measured enthalpies start from red P or else from white P, which lies higher) and O₂ molecules.", "Magnetism: no moments survive from a start with parallel spins. Tm's 4f moment is left out, since its 4f electrons are held in the core.", "Band gap (vdW-DF-cx): 6.15 eV, direct, at Γ."]}, "run_times": {"this_calculation": ["VASP, vdW-DF-cx single point, 2 runs (12 atoms): 31 s (32 k-points, spin-polarised, light settings) and 49 s (144 k-points) on 16 vCPUs.", "The learned potential PET-OMat, finite-difference Hessian to precondition DFT's relaxation (12 atoms): 10 s on 4 vCPUs (Intel Xeon).", "VASP, vdW-DF-cx relaxation (12 atoms, 32 k-points, 3 steps): 63 s on 16 vCPUs (Intel Xeon).", "VASP, vdW-DF-cx single point with band energies (12 atoms, 4×4×4 k-mesh, bands at 53 k-points): 53 s on 16 vCPUs (AMD EPYC).", "Together these used 53 vCPU-minutes."]}}